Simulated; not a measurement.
{"formula": "CsSnSe3", "space_group": "P-1", "property": "spin–orbit splittings at the band edges", "method": {"name": "r²SCAN with spin–orbit coupling", "program": "dft", "known_error": "In our tests on 11 semiconductors with no atom heavier than tellurium, r²SCAN's split-off energies were typically 5% under the measured ones (in Carrier and Wei, arXiv:cond-mat/0403409), while its gaps are usually too narrow, and its spin splittings have had only one test against measurement (Sakano et al., arXiv:1205.3005)."}, "notes": ["The bands, and so the gap, were made self-consistent with spin–orbit coupling, with no atom moved.", "The crystal has an inversion, which with time reversal keeps every level twofold, so no band's spins are split.", "Coordinates of k are in the reciprocal axes of the conventional cell.", "The remaining notes are on the crystal's structure and ground state.", "The gap in r²SCAN+rVV10 is typically 20 to 30% too narrow, by our tests."], "values": {"r²SCAN_gap_without_the_coupling_eV": 1.34, "r²SCAN_gap_with_the_coupling_eV": 1.34, "valence_top_at": "zone-boundary point k = (0.5, −0.5, 0)", "conduction_bottom_at": "zone-boundary point k = (0, 0.5, 0)", "valence_spin_splitting_meV": 0, "valence_spin_splitting_coefficient_α_eV_Å": 0, "conduction_spin_splitting_meV": 0, "conduction_spin_splitting_coefficient_α_eV_Å": 0}, "structure": {"cell": {"a": 7.13, "b": 7.11, "c": 8.081, "alpha": 93.56, "beta": 115.83, "gamma": 109.25}, "sites": [["Cs", "2i", 0.2309, 0.1891, 0.3692], ["Sn", "2i", 0.2237, 0.5144, 0.9272], ["Se", "2i", 0.1851, 0.6227, 0.6149], ["Se", "2i", 0.228, 0.6984, 0.2116], ["Se", "2i", 0.3358, 0.209, 0.9477]], "relaxed_in": "r²SCAN+rVV10", "starting_structure": "a calculated one from the Materials Project"}, "ground_state": {"method": "r²SCAN+rVV10", "program": "dft", "energy_above_hull_meV_per_atom": 0, "magnetic_order": "none"}, "notes_on_the_results": {"notes": ["Without the coupling, neither edge is a threefold level that lies clear of the other bands, so no split-off energy is given."]}, "run_times": {"this_property": ["r²SCAN single point (10 atoms, 36 k-points): 18 s on 4 vCPUs (AMD EPYC).", "r²SCAN single point (10 atoms, 144 k-points): 21 s on 16 vCPUs (AMD EPYC).", "r²SCAN single point with band energies, 2 runs (10 atoms, 36 k-points): 8 s (bands at 45 k-points) and 22 s (bands at 146 k-points) on 16 vCPUs.", "r²SCAN single point with band energies (10 atoms, 36 k-points, bands at 15 k-points): 27 s on 4 vCPUs (AMD EPYC).", "r²SCAN+SOC single point with band energies (10 atoms, 36 k-points, with a search for the band edges): 12 min on 16 vCPUs (AMD EPYC).", "Together these used 3.5 vCPU-hours."]}}